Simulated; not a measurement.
{"title": "First ligand exchange, on α-cristobalite SiO₂(101) with 4.9 single silanols per nm²: SiH₃(NiPr₂) binds at O–H and loses NiPr₂ as HNiPr₂", "sort": "first ligand exchange", "process": "Steps of this sort occur in a precursor's half-cycle of atomic layer deposition. These molecules and this surface are one of many combinations that were calculated for comparison, and need not be a working process.", "equation": "O–H* + SiH₃(NiPr₂) → O–SiH₃* + HNiPr₂", "notation": "A star marks what is bound to the surface. NiPr₂ is diisopropylamido.", "surface": "α-cristobalite SiO₂(101) with 4.9 single silanols per nm²", "molecules": ["SiH₃(NiPr₂), (diisopropylamino)silane (DIPAS)", "HNiPr₂, diisopropylamine"], "series": [{"series": "on several surfaces: SiH₃(NiPr₂) binds at X–H and loses NiPr₂ as HNiPr₂", "what_changes": "the surface", "here": "α-cristobalite SiO₂(101) with 4.9 single silanols per nm²"}, {"series": "on α-cristobalite SiO₂(101) with 4.9 single silanols per nm²: SiH₃L binds at O–H and loses L as HL", "what_changes": "the ligand L", "here": "NiPr₂"}, {"series": "on α-cristobalite SiO₂(101) with 4.9 single silanols per nm²: SiH₃(NiPr₂) binds at O–H and loses L as HL", "what_changes": "which ligand L reacts", "here": "NiPr₂"}], "method": {"slab": "The slab was cut from the bulk crystal, with two sheets of tetrahedra. Its lowest layers are held at the bulk's places, and their cut bonds are capped with H. Its top was annealed with the learned potential PET-MAD-S 1.6, and r²SCAN+rVV10 then chose among several forms. The cell has r²SCAN+rVV10's own lattice constants. For this record DFT relaxed all but the 40 held atoms of the slab's 112 (Si₃₂H₁₆O₆₄), in a periodic cell of 12.86 by 12.86 Å at 99° (1.63 nm²) that is 27.5 Å high.", "dft": "Plane-wave PAW DFT in our DFT code, with a cutoff of 540 eV (around which the plane waves fade out), the Γ point alone, Gaussian smearing of 0.01 eV and a dipole correction. Each gas is one molecule in a box, at the same cutoff. Structures were converged on r²SCAN+rVV10's own forces, to 0.03 eV/Å unless a doubt says otherwise, by our optimiser, in which a learned potential only chooses the next point. Each energy is then a single point with a search for lower electronic states, magnetic ones included. The values in HSE06-D3(BJ), rev-vdW-DF2, RPBE and ωB97M-V are such single points on r²SCAN+rVV10's structures, and not those methods' own minima or saddles. RPBE has no dispersion term, so can put a state that dispersion binds, as it does a large adsorbed molecule, far too high.", "search": "Paths were searched with the potential PET-MAD (PET-MAD-S 1.6, learned from r²SCAN without spin), with D3(BJ) added. From 4 choices of reacting atoms it relaxed 258 poses with the bonds half made, tried to climb from 33 of them to saddles, and drove the bonds from 20 other starts, and found 44 paths, repeats included. The choices were of these sorts: at an OH bonded to one Si, with that group's own hydrogen; at an OH bonded to one Si, whose proton is passed on by an OH bonded to one Si. A second learned potential made 162 further searches for saddles and relaxed 200 poses of the adsorbed gas. 7 of the lowest paths were then tried in DFT. The record gives one that runs downhill from the gas if there is one, and otherwise the lowest, preferring those without side reactions. Each saddle has a negative curvature in DFT, and was followed down on both sides. A lower path, or another reaction altogether, may exist. Any barrier between the gas and the path's start wasn't searched for in DFT.", "clusters": "A value “on a cluster” is the slab's in ωB97M-V, plus the named method's less ωB97M-V's on C6H21NOSi2, which is cut from each structure around the reacting atoms, with H on its 3 cut bonds. A gas is its own cluster. Those runs are our DFT code's, all-electron and scalar-relativistic, with the functionals in x2c-TZVPPall with added diffuse functions, and with no counterpoise correction. CCSD(T) is on restricted Hartree–Fock orbitals, with a frozen core and frozen natural orbitals, in x2c-TZVPPall, and MP2 adds the step to x2c-QZVPPall with diffuse functions, without extrapolating. Whatever the cluster leaves out, such as most of a molecule's binding by dispersion, stays the hybrid's. As a test of the cut, the change from r²SCAN+rVV10 to ωB97M-V in the barrier differs by 0.03 eV between cluster and slab, or 8% of that value.", "zero_point_terms": "They are harmonic, from the vibrations of 12 atoms at and around the reacting bonds, with all the others held. Each is for r²SCAN+rVV10's own states, and needn't suit a method whose value is between others. None is given for a value whose free molecule isn't wholly among those atoms.", "warnings": "The optimiser's points go through the program's interface for dynamics, which can warn of a trajectory's energy whenever the search jumps to an unrelated structure. A real change of electronic state at a given structure shows against its single point, and is then listed as a doubt."}, "known_errors": ["This sort of step missed our check against measurements. Against 4 measured apparent activation energies, of silanes with silica's OH and of water with Al–CH₃, with zero-point terms added, r²SCAN+rVV10 was off by 0.27 eV on average (31% of their mean size), and too low in 2. On the same structures the error was 0.26 eV (30%) in HSE06-D3(BJ), 0.28 eV (33%) in rev-vdW-DF2, 0.48 eV (56%) in RPBE. Of 5 differences over 0.3 eV between those cases, r²SCAN+rVV10 had the right sign in 3, and was off by 0.45 eV (55%) on average. One reference was measured in supercritical CO₂, and one is our slope through two measured rates. No barrier of a metal precursor, or on a nitride, was checked. As a rough test of energies, one molecule's ligand exchanges in r²SCAN+rVV10 released this share of a whole cycle's measured heat, which includes the film's condensation: 72% for Al₂O₃.", "In 97 random steps of this kind, searched with one potential, a second search with twice the tries found a path more than 0.1 eV lower, or one with no barrier, in 16, where barriers averaged 0.9 eV. Three slower ones hadn't ended, and neither search can find a mechanism that wasn't among its routes.", "On our structures, mostly of non-metals, VASP's single points repeated 133 of r²SCAN+rVV10's barriers to 0.008 eV on average (1% of their mean size), and 159 reaction energies to 0.012 eV (1%). A finer k-mesh moved such values by under 0.01 eV on average (under 1%), and by 0.17 eV at most.", "Energies are electronic ones, extrapolated to no smearing, with no zero-point, thermal or entropy terms and no spin–orbit coupling. They hold for this slab and coverage, and the slab's size wasn't varied for this case."], "reacting_bonds": {"site_and_mechanism": "at an OH bonded to one Si, with that group's own hydrogen", "bonds_to_form": ["H102–N120", "Si113–O98"], "bonds_to_break": ["O98–H102"], "bonds_free_to_break_or_stay": ["Si113–N120"]}, "outcome": "One saddle was found on the path. The path's largest rise is from the path's end to the products apart.", "values": [{"quantity": "barrier", "definition": "The energy of the saddle less that of the path's start.", "eV": {"r²SCAN+rVV10": 0.35, "CCSD(T) on a cluster": 0.36, "HSE06-D3(BJ)": 0.38, "rev-vdW-DF2": 0.32, "RPBE": 0.46, "ωB97M-V": 0.32}, "agreement": "The slab's 4 methods with dispersion span 0.06 eV, or 17% of r²SCAN+rVV10's value.", "zero_point_term_to_add_eV": {"r²SCAN+rVV10": 0.06}}, {"quantity": "saddle's energy from the gas", "definition": "The energy of the saddle less that of the reactants apart. It's negative where the saddle lies below the gas's level.", "eV": {"r²SCAN+rVV10": -0.47, "CCSD(T) on a cluster": -0.46, "HSE06-D3(BJ)": -0.47, "rev-vdW-DF2": -0.43, "RPBE": 0.74, "ωB97M-V": -0.5}, "agreement": "The slab's 4 methods with dispersion agree on the sign, and span 0.07 eV, or 15% of r²SCAN+rVV10's value. RPBE, without dispersion, has the opposite sign to r²SCAN+rVV10."}, {"quantity": "reverse barrier", "definition": "The energy of the saddle less that of the path's end.", "eV": {"r²SCAN+rVV10": 0.73, "CCSD(T) on a cluster": 0.78, "HSE06-D3(BJ)": 0.75, "rev-vdW-DF2": 0.6, "RPBE": 0.81, "ωB97M-V": 0.74}, "agreement": "The slab's 4 methods with dispersion span 0.15 eV, or 21% of r²SCAN+rVV10's value.", "zero_point_term_to_add_eV": {"r²SCAN+rVV10": -0.01}}, {"quantity": "largest rise", "definition": "Each method's own largest rise from one state to a later one, between the reactants and the products, among the states that it calculated. In r²SCAN+rVV10 it's from the path's end to the products apart.", "eV": {"r²SCAN+rVV10": 0.45, "CCSD(T) on a cluster": 0.46, "HSE06-D3(BJ)": 0.44, "rev-vdW-DF2": 0.34, "RPBE": 0.74, "ωB97M-V": 0.5}, "agreement": "The slab's 4 methods with dispersion span 0.16 eV, or 36% of r²SCAN+rVV10's value."}, {"quantity": "adsorption energy", "definition": "The energy of the path's start less that of the reactants apart. It's negative where the gas binds, before it reacts. Only places near the reacting sites were searched.", "eV": {"r²SCAN+rVV10": -0.82, "CCSD(T) on a cluster": -0.82, "HSE06-D3(BJ)": -0.85, "rev-vdW-DF2": -0.75, "RPBE": 0.27, "ωB97M-V": -0.82}, "agreement": "The slab's 4 methods with dispersion agree on the sign, and span 0.10 eV, or 12% of r²SCAN+rVV10's value. RPBE, without dispersion, has the opposite sign to r²SCAN+rVV10."}, {"quantity": "reaction energy", "definition": "The energy of the products apart less that of the reactants apart. It's negative where the step releases energy. The surface after was relaxed from this path's end, and may not be in its lowest form.", "eV": {"r²SCAN+rVV10": -0.75, "CCSD(T) on a cluster": -0.78, "HSE06-D3(BJ)": -0.78, "rev-vdW-DF2": -0.69, "RPBE": -0.7, "ωB97M-V": -0.74}, "agreement": "The slab's 4 methods with dispersion agree on the sign, and span 0.09 eV, or 12% of r²SCAN+rVV10's value. RPBE, without dispersion, has the same sign as r²SCAN+rVV10."}, {"quantity": "reaction energy before anything leaves", "definition": "The energy of the path's end less that of the reactants apart.", "eV": {"r²SCAN+rVV10": -1.2, "CCSD(T) on a cluster": -1.24, "HSE06-D3(BJ)": -1.22, "rev-vdW-DF2": -1.03, "RPBE": -0.07, "ωB97M-V": -1.23}, "agreement": "The slab's 4 methods with dispersion agree on the sign, and span 0.20 eV, or 17% of r²SCAN+rVV10's value. RPBE, without dispersion, has the same sign as r²SCAN+rVV10."}, {"quantity": "desorption energy of what leaves", "definition": "The energy of the products apart less that of the path's end. It includes the surface's relaxation afterwards, and no barrier to it was searched for.", "eV": {"r²SCAN+rVV10": 0.45, "CCSD(T) on a cluster": 0.46, "HSE06-D3(BJ)": 0.44, "rev-vdW-DF2": 0.34, "RPBE": -0.64, "ωB97M-V": 0.5}, "agreement": "The slab's 4 methods with dispersion agree on the sign, and span 0.16 eV, or 36% of r²SCAN+rVV10's value. RPBE, without dispersion, has the opposite sign to r²SCAN+rVV10."}], "rate_constants": {"about": "log₁₀ of rates in s⁻¹ over one saddle at one site, by harmonic transition-state theory. Each takes its method's energies, and r²SCAN+rVV10's quantum vibrations of the atoms that the zero-point terms cover, with those under 50 cm⁻¹ raised to that. The spread is that of the methods with dispersion. It isn't the whole error, since tunnelling, other paths, anharmonic motion and the other atoms' entropy are left out. None is given where a barrier is too low for the theory, or from a molecule that the method binds by under 3kT. They haven't been checked against measurements, and aren't rates of growth or etching.", "tables": [{"of": "From the path's start over the saddle. The molecule can desorb instead, so this doesn't rank gases by how readily they react.", "rates": [{"celsius": 100, "log10_per_second": {"r²SCAN+rVV10": 6.7, "CCSD(T) on a cluster": 6.6, "HSE06-D3(BJ)": 6.3, "rev-vdW-DF2": 7.1, "RPBE": null, "ωB97M-V": 7.1}, "spread_in_decades": 0.8}, {"celsius": 200, "log10_per_second": {"r²SCAN+rVV10": 7.8, "CCSD(T) on a cluster": 7.8, "HSE06-D3(BJ)": 7.5, "rev-vdW-DF2": 8.2, "RPBE": null, "ωB97M-V": 8.2}, "spread_in_decades": 0.7}, {"celsius": 300, "log10_per_second": {"r²SCAN+rVV10": 8.6, "CCSD(T) on a cluster": 8.5, "HSE06-D3(BJ)": 8.3, "rev-vdW-DF2": 8.9, "RPBE": null, "ωB97M-V": 8.8}, "spread_in_decades": 0.6}, {"celsius": 400, "log10_per_second": {"r²SCAN+rVV10": 9.1, "CCSD(T) on a cluster": 9.1, "HSE06-D3(BJ)": 8.9, "rev-vdW-DF2": 9.4, "RPBE": null, "ωB97M-V": 9.3}, "spread_in_decades": 0.5}]}, {"of": "Backwards from the path's end over the saddle. The molecule can desorb instead, so this doesn't rank gases by how readily they react.", "rates": [{"celsius": 100, "log10_per_second": {"r²SCAN+rVV10": 2.6, "CCSD(T) on a cluster": 1.9, "HSE06-D3(BJ)": 2.4, "rev-vdW-DF2": 4.4, "RPBE": null, "ωB97M-V": 2.5}, "spread_in_decades": 2.5}, {"celsius": 200, "log10_per_second": {"r²SCAN+rVV10": 4.7, "CCSD(T) on a cluster": 4.1, "HSE06-D3(BJ)": 4.5, "rev-vdW-DF2": 6.0, "RPBE": null, "ωB97M-V": 4.5}, "spread_in_decades": 1.9}, {"celsius": 300, "log10_per_second": {"r²SCAN+rVV10": 6.0, "CCSD(T) on a cluster": 5.5, "HSE06-D3(BJ)": 5.8, "rev-vdW-DF2": 7.1, "RPBE": null, "ωB97M-V": 5.9}, "spread_in_decades": 1.6}, {"celsius": 400, "log10_per_second": {"r²SCAN+rVV10": 6.9, "CCSD(T) on a cluster": 6.5, "HSE06-D3(BJ)": 6.8, "rev-vdW-DF2": 7.9, "RPBE": null, "ωB97M-V": 6.8}, "spread_in_decades": 1.4}]}]}, "notes": ["A separate search over sites and conformers found no product of this equation alone that lies more than 0.05 eV below this path's."], "states": {"about": "All of these are r²SCAN+rVV10's, unless a key names another method. An atom's number is its place in the cell, and a bonded neighbour is any atom within about 1.3 times the sum of the covalent radii, which at a saddle can be a mere contact. Energies count from the surface before the step, with any arriving gas far away. An imaginary wavenumber is from DFT's curvature along a direction that the optimiser's model gave, so its size is a lower limit. Stiff vibrations are the harmonic ones above 1300 cm⁻¹, of the atoms around the reacting bonds alone. A slab's gap and edges are those of the whole thin slab at its k-points, surface states and underside included, so they aren't the material's own. Where a molecule has no bound empty level, its LUMO is a state of its box. The dipole is the whole cell's, and is positive where its positive end is on top.", "in_order": [{"state": "the surface before the step", "is": "a minimum", "lengths_Å": {"O98–H102": 0.97}, "stiff_vibrations_per_cm": [3731], "bonded_neighbours_Å": {"O98": "H102 0.97, Si74 1.63", "H102": "O98 0.97"}, "bader_charges_e": {"O98": -1.46, "H102": 0.62}, "gap_eV": {"r²SCAN+rVV10": 6.72, "HSE06-D3(BJ)": 7.77}, "band_edges_from_the_vacuum_eV": {"r²SCAN+rVV10": {"highest_filled": -8.31, "lowest_empty": -1.59}, "HSE06-D3(BJ)": {"highest_filled": -9.17, "lowest_empty": -1.4}}, "dipole_e_Å": -0.08}, {"state": "the arriving gas", "is": "a molecule of SiC₆H₁₇N", "lengths_Å": {"Si113–N120": 1.72}, "stiff_vibrations_per_cm": [1375, 1408, 2146, 2210, 2216, 3000, 3030], "bonded_neighbours_Å": {"Si113": "H115 1.48, H116 1.48, H114 1.49, N120 1.72", "N120": "C118 1.47, C121 1.47, Si113 1.72"}, "bader_charges_e": {"Si113": 2.9, "N120": -1.54}, "homo_lumo_gap_eV": {"r²SCAN+rVV10": 4.97, "HSE06-D3(BJ)": 5.33}}, {"state": "the path's start", "is": "a minimum", "energy_eV": -0.82, "lengths_Å": {"H102–N120": 1.7, "Si113–O98": 3.36, "O98–H102": 1.01, "Si113–N120": 1.77}, "bonded_neighbours_Å": {"O98": "H102 1.01, Si74 1.61", "H102": "O98 1.01", "Si113": "H115 1.47, H116 1.48, H114 1.49, N120 1.77", "N120": "C121 1.50, C118 1.50, Si113 1.77"}, "bader_charges_e": {"O98": -1.52, "H102": 0.63, "Si113": 2.88, "N120": -1.48, "sum over the atoms from the gas": 0.1}, "gap_eV": {"r²SCAN+rVV10": 5.0, "HSE06-D3(BJ)": 5.83}, "dipole_e_Å": 0.37}, {"state": "the saddle", "is": "a saddle", "energy_eV": -0.47, "lengths_Å": {"H102–N120": 1.05, "Si113–O98": 2.42, "O98–H102": 1.73, "Si113–N120": 1.87}, "angles_deg": {"O98–H102–N120": 131, "Si113–N120–H102": 96, "H102–O98–Si113": 62, "N120–Si113–O98": 71}, "imaginary_wavenumber_per_cm": 105, "bonded_neighbours_Å": {"O98": "Si74 1.59", "H102": "N120 1.05", "Si113": "H115 1.46, H116 1.47, H114 1.50, N120 1.87", "N120": "H102 1.05, C118 1.52, C121 1.52, Si113 1.87"}, "bader_charges_e": {"O98": -1.59, "H102": 0.49, "Si113": 2.88, "N120": -1.34}, "gap_eV": {"r²SCAN+rVV10": 5.62, "HSE06-D3(BJ)": 6.42}, "dipole_e_Å": 0.84}, {"state": "the path's end", "is": "a minimum", "energy_eV": -1.2, "lengths_Å": {"H102–N120": 1.02, "Si113–O98": 1.66, "O98–H102": 2.55, "Si113–N120": 2.74}, "bonded_neighbours_Å": {"O98": "Si74 1.61, Si113 1.66", "H102": "N120 1.02", "Si113": "H116 1.47, H114 1.48, H115 1.49, O98 1.66", "N120": "H102 1.02, C118 1.47, C121 1.48"}, "bader_charges_e": {"O98": -1.69, "H102": 0.38, "Si113": 2.95, "N120": -1.05}, "gap_eV": {"r²SCAN+rVV10": 4.26, "HSE06-D3(BJ)": 5.13}, "dipole_e_Å": 0.19}, {"state": "the surface after the step", "is": "a minimum", "lengths_Å": {"Si113–O98": 1.63}, "stiff_vibrations_per_cm": [2219, 2225, 2240], "bonded_neighbours_Å": {"O98": "Si74 1.61, Si113 1.63", "Si113": "H114 1.48, H115 1.48, H116 1.48, O98 1.63"}, "bader_charges_e": {"O98": -1.7, "Si113": 2.96}, "gap_eV": {"r²SCAN+rVV10": 6.58, "HSE06-D3(BJ)": 7.61}, "band_edges_from_the_vacuum_eV": {"r²SCAN+rVV10": {"highest_filled": -8.08, "lowest_empty": -1.5}, "HSE06-D3(BJ)": {"highest_filled": -8.91, "lowest_empty": -1.3}}, "dipole_e_Å": 0.02}, {"state": "the leaving gas", "is": "a molecule of C₆H₁₅N", "lengths_Å": {"H102–N120": 1.02}, "stiff_vibrations_per_cm": [1309, 1338, 1346, 1496, 2902, 3012, 3470], "bonded_neighbours_Å": {"H102": "N120 1.02", "N120": "H102 1.02, C118 1.46, C121 1.46"}, "bader_charges_e": {"H102": 0.33, "N120": -1.04}, "homo_lumo_gap_eV": {"r²SCAN+rVV10": 5.03, "HSE06-D3(BJ)": 5.45}}]}, "structures": {"about": "Positions in Å of the reacting groups and the atoms that hold them, with the vacuum along +z. The slab is periodic in its plane, so two bonded atoms may be printed a cell apart. The minima and saddles are r²SCAN+rVV10's.", "the path's start": "Si74 1.17 10.66 12.37; O98 1.32 11.44 13.77; H102 1.06 11.06 14.67; Si113 -0.97 11.55 16.23; H114 -1.89 11.10 17.31; H115 -1.63 11.38 14.93; H116 -0.66 12.98 16.43; C117 1.05 11.38 18.62; C118 1.60 11.20 17.20; C119 2.25 12.48 16.69; N120 0.57 10.67 16.25; C121 0.46 9.18 16.30; C122 -0.70 8.68 15.44; C123 1.75 8.51 15.83; H124 0.34 12.21 18.66; H125 0.55 10.48 18.97; H126 1.86 11.61 19.31; H127 2.38 10.44 17.24; H128 1.53 13.30 16.61; H129 2.72 12.32 15.72; H130 3.03 12.79 17.38; H131 0.27 8.88 17.34; H132 -0.57 8.96 14.40; H133 -1.67 9.06 15.78; H134 -0.74 7.59 15.50; H135 2.59 8.66 16.51; H136 1.59 7.43 15.76; H137 2.04 8.87 14.84", "the saddle": "Si74 1.11 10.74 12.44; O98 1.13 11.56 13.80; H102 1.79 10.82 15.22; Si113 -0.32 11.33 15.72; H114 -1.04 11.03 17.00; H115 -1.07 10.60 14.70; H116 -0.26 12.80 15.65; C117 1.35 11.74 18.43; C118 2.15 11.47 17.17; C119 2.68 12.74 16.53; N120 1.36 10.65 16.16; C121 1.44 9.16 16.46; C122 0.29 8.39 15.85; C123 2.77 8.64 15.94; H124 0.56 12.47 18.25; H125 0.90 10.84 18.85; H126 2.02 12.16 19.18; H127 3.00 10.83 17.42; H128 1.87 13.43 16.29; H129 3.24 12.52 15.62; H130 3.35 13.23 17.24; H131 1.39 9.08 17.55; H132 0.26 8.50 14.77; H133 -0.68 8.68 16.27; H134 0.43 7.33 16.05; H135 3.63 9.18 16.35; H136 2.89 7.59 16.20; H137 2.80 8.72 14.85", "the path's end": "Si74 1.11 10.63 12.44; O98 1.14 11.20 13.94; H102 3.18 11.07 15.47; Si113 0.17 11.38 15.27; H114 0.07 10.23 16.19; H115 -1.20 11.50 14.68; H116 0.39 12.66 15.96; C117 2.41 12.08 18.54; C118 3.19 12.04 17.24; C119 3.15 13.39 16.54; N120 2.66 11.00 16.34; C121 2.76 9.61 16.83; C122 2.44 8.66 15.69; C123 4.13 9.26 17.42; H124 1.35 12.24 18.34; H125 2.51 11.16 19.11; H126 2.76 12.90 19.17; H127 4.25 11.83 17.47; H128 2.12 13.77 16.50; H129 3.55 13.32 15.52; H130 3.74 14.12 17.08; H131 2.00 9.49 17.61; H132 3.17 8.77 14.89; H133 1.45 8.82 15.28; H134 2.50 7.62 16.04; H135 4.37 9.85 18.31; H136 4.14 8.21 17.72; H137 4.92 9.41 16.68"}, "run_times": ["search for the step's paths with the learned potential PET-MAD and D3(BJ) (137 atoms): 4,458 s on 16 vCPUs (AMD EPYC).", "first guesses at the step's saddles with the learned potential PET-MAD and D3(BJ) (137 atoms): 339 s on 16 vCPUs (Intel Xeon).", "searches for saddles and their ends with a learned potential, and not DFT, 3 runs (137 atoms): 29 to 114 s each on one shared H100.", "turning groups about their bonds, with no energies: 2 s on 4 vCPUs (AMD EPYC).", "relaxations with a learned potential, and not DFT, 2 runs (115 to 137 atoms): 32 to 38 s each on one shared H100.", "checks of the proposed structures with the learned potential PET-MAD and D3(BJ), 2 runs (137 atoms): 84 to 262 s each on 8 vCPUs (Intel Xeon).", "r²SCAN+rVV10 relaxation in our DFT code, with the learned potential PET-MAD choosing the steps, 10 runs (112 to 137 atoms): 40 to 100 s each on 16 vCPUs (AMD EPYC, Intel Xeon).", "r²SCAN+rVV10 single point in our DFT code, with a search for lower electronic states, 13 runs (112 to 137 atoms): 43 to 114 s each on 16 vCPUs (AMD EPYC, Intel Xeon).", "r²SCAN+rVV10 relaxation of a molecule in our DFT code, with the learned potential PET-MAD choosing the steps, 3 runs (22 to 25 atoms): 29 to 45 s each on 8 vCPUs (AMD EPYC).", "r²SCAN+rVV10 single point of a molecule in our DFT code, with a search for lower electronic states, 3 runs (22 to 25 atoms): 34 to 52 s each on 8 vCPUs (AMD EPYC).", "r²SCAN+rVV10 search for saddles and their ends in our DFT code, with the learned potential PET-MAD choosing the steps (137 atoms): 1,010 s on 16 vCPUs (AMD EPYC).", "search for the lowest product with the learned potential PET-MAD and D3(BJ) (137 atoms): 696 s on 16 vCPUs (AMD EPYC).", "rev-vdW-DF2 single point of a molecule in our DFT code, with a search for lower electronic states, 2 runs (22 to 25 atoms): 30 s each on 8 vCPUs (AMD EPYC).", "RPBE single point of a molecule in our DFT code, with a search for lower electronic states, 2 runs (22 to 25 atoms): 14 to 18 s each on 8 vCPUs (AMD EPYC).", "HSE06-D3(BJ) single point of a molecule in our DFT code, with a search for lower electronic states, 2 runs (22 to 25 atoms): 11 to 13 s each on one H200.", "ωB97M-V single point of a molecule in our DFT code, with a search for lower electronic states, 2 runs (22 to 25 atoms): 12 to 18 s each on one H200.", "rev-vdW-DF2 single point in our DFT code, with a search for lower electronic states (112 atoms): 34 s on 16 vCPUs (AMD EPYC).", "RPBE single point in our DFT code, with a search for lower electronic states (112 atoms): 29 s on 16 vCPUs (AMD EPYC).", "HSE06-D3(BJ) single point in our DFT code, with a search for lower electronic states (112 atoms): 18 s on one H200.", "ωB97M-V single point in our DFT code, with a search for lower electronic states (112 atoms): 29 s on one H200.", "rev-vdW-DF2 single points on 4 structures in our DFT code, with a search for lower electronic states (137 atoms): 304 s on 16 vCPUs (Intel Xeon).", "RPBE single points on 4 structures in our DFT code, with a search for lower electronic states (137 atoms): 212 s on 16 vCPUs (Intel Xeon).", "HSE06-D3(BJ) single points on 4 structures in our DFT code, with a search for lower electronic states (137 atoms): 51 s on one H200.", "ωB97M-V single points on 4 structures in our DFT code, with a search for lower electronic states (137 atoms): 100 s on one H200.", "r²SCAN+rVV10 force constants by finite differences in our DFT code, 5 runs (112 to 137 atoms): 118 to 827 s each on 16 vCPUs (AMD EPYC).", "r²SCAN+rVV10 force constants by finite differences in our DFT code, 2 runs (22 to 25 atoms): 178 to 403 s each on 8 vCPUs (AMD EPYC).", "single points of a molecule or a capped cluster in HSE06-D3(BJ), ωB97M-V, r²SCAN+rVV10, in a triple-zeta basis, in our DFT code, 7 runs (6 to 31 atoms): 4 to 31 s each on 8 vCPUs (AMD EPYC).", "CCSD(T) of a molecule or a capped cluster in a triple-zeta basis, with MP2 in a quadruple-zeta one, in our DFT code, 2 runs (6 to 9 atoms): 5 to 17 s each on 8 vCPUs (AMD EPYC).", "CCSD(T) of a molecule or a capped cluster in a triple-zeta basis, with MP2 in a quadruple-zeta one, in our DFT code, 2 runs (22 to 25 atoms): 121 to 139 s each on 16 vCPUs (AMD EPYC).", "CCSD(T) of a molecule or a capped cluster in a triple-zeta basis, with MP2 in a quadruple-zeta one, in our DFT code, 3 runs (31 atoms): 180 to 199 s each on 32 vCPUs (AMD EPYC)."]}